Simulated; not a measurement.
{"formula": "TiO2", "space_group": "C2/m", "property": "refractive index and optical absorption", "method": {"name": "r²SCAN by independent particles, moved to HSE06's gap, without excitons, local fields, phonons or spin–orbit coupling", "program": "dft", "known_error": "In our tests on 54 crystals with direct gaps over 1.2 eV, it missed the refractive index measured below the gap by 3% on average, while Abbe numbers were about a quarter too high, and absorption near the edge was often only half the measured."}, "notes": ["The onsets share the error of HSE06's gap. In our tests on 25 oxides of early transition metals to which it gave 2 to 4 eV, HSE06 missed the measured gap, mostly an edge of absorption, by 0.4 eV on average, and was usually too wide.", "Coordinates of k are in the reciprocal axes of the conventional cell.", "The remaining notes are on the crystal's structure and ground state.", "A crystal with this formula and space group has been made, but this one began from another, predicted structure, and needn't have the same arrangement of atoms.", "The gap in r²SCAN is typically 20 to 30% too narrow, by our tests."], "structure": {"cell": {"a": 14.162, "b": 2.963, "c": 4.703, "beta": 91.51}, "sites": [["Ti", "2a", 0, 0, 0], ["Ti", "4i", 0.3418, 0, 0.484], ["O", "4i", 0.0981, 0, 0.3046], ["O", "4i", 0.2246, 0, 0.7008], ["O", "4i", 0.4367, 0, 0.1878]], "relaxed_in": "r²SCAN", "starting_structure": "a calculated one from the Materials Project"}, "values": {"refractive_index_at_long_wavelengths": 2.35, "electronic_permittivity": 5.51, "refractive_index_at_589_nm": 2.45, "refractive_index_at_589_nm_by_polarisation": {"perpendicular to the ab plane": 2.31, "along a": 2.44, "along b": 2.58}, "birefringence_at_long_wavelengths": 0.24, "birefringence_at_589_nm": 0.261, "abbe_number": 18, "onset_of_direct_absorption_at_1_per_μm_eV": 4.12, "onset_above_band_gap_eV": 0.32, "onset_of_direct_absorption_at_10_per_μm_eV": 4.35, "direct_absorption_at_589_nm_per_μm": 0, "efficiency_of_an_ideal_solar_cell_0.5_μm_thick_by_direct_absorption_percent": 0.0}, "measured": ["Measured on TiO2 (rutile, P42/mnm): electronic permittivity 7.37 (weighted mean over directions).", "Measured on TiO2 (anatase, I41/amd): refractive index 2.52 (mean index).", "Measured on TiO2 (phase not stated): refractive index 2.55 (single crystal, at 633 nm, in the basal plane).", "Measured on TiO2 (anatase, I41/amd): refractive index 2.6 (at 589 nm, single value).", "Measured on TiO2 (rutile, P42/mnm): refractive index 2.616 (in the basal plane, visible light).", "Measured on TiO2 (phase not stated): refractive index 2.56.", "Measured on TiO2 (phase not stated): size of the birefringence 0.287 (single crystal)."], "ground_state": {"method": "r²SCAN", "program": "dft", "energy_above_hull_meV_per_atom": 48, "magnetic_order": "none"}, "notes_on_the_results": {"notes": ["Every transition is moved up by 1.18 eV, which makes the least direct gap 3.86 eV, as in HSE06. The band gap in HSE06 is 3.80 eV, and without phonons nothing is absorbed between the two.", "The transition across r²SCAN's least direct gap, at a point near k = (0.28, 0, −0.03), is weak: its Kane energy 2|p|²/m is 0.03 eV, as a mean over polarisations. The first transition at that point whose mean Kane energy is 1 eV or more lies 0.51 eV higher.", "Some polarisation reaches 1 per μm at 4.09 eV, and at 4.25 eV all of them do, a spread of 0.16 eV. The first polarisation lies at 24° from c and the last along b, 90° apart.", "Up to 11 eV, the mean ε₂, smoothed by 0.1 eV, has peaks of 11 at 5.2 eV and 8.7 at 9.0 eV.", "The remaining notes are on the crystal's structure and ground state.", "The crystal lies 48 meV per atom above another structure of this formula, a measured one (COD 7206075) in space group I4_1/amd.", "Another structure of this formula, a measured one (COD 9001681) in space group P4_2/mnm, lies 34 meV per atom below the crystal."]}, "run_times": {"this_property": ["HSE06 single point with band energies (9 atoms, 135 k-points, bands at 9 k-points): 14 s on 16 vCPUs (AMD EPYC).", "r²SCAN single point with independent-particle optics (9 atoms, 160 k-points, 80-point k-mesh for the optics, 75 bands, k·p interpolation between the k-points): 35 s on 4 vCPUs (AMD EPYC).", "r²SCAN single point with independent-particle optics (9 atoms, 160 k-points, 1 k-point for the optics, 29 empty bands): 11 s on 4 vCPUs (AMD EPYC).", "Together these used 6.8 vCPU-minutes."]}}